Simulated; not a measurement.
{"formula": "Cd3As2", "space_group": "I4_1/acd", "property": "a calculation that gave no result", "of": "relaxed structure and ground state", "method": {"name": "HSE06", "program": "VASP 6.6.1", "in_general": "The crystal is relaxed with density functional theory in VASP, a plane-wave PAW code, using HSE06, a hybrid functional with a quarter of exact exchange at short range, with spin. DFT starts from a learned potential's guess (PET-MAD or PET-OMat) where that lies near the starting structure, and from the starting structure too where the guess goes far. A few collinear magnetic orders are tried wherever a moment survives, and the relaxation keeps the starting symmetry unless such an order lowers it. All this is at 0 K, for perfectly ordered crystals, without zero-point energy, spin–orbit coupling, a Hubbard U or long-range dispersion forces. VASP gives the energies, forces and stresses, and our own optimiser moves the atoms and the cell, with the stress corrected for the finite cutoff."}, "notes": ["Its times may leave out other runs that it had begun."], "structure": {"relaxed_in": null, "starting_structure": "a measured one from the Crystallography Open Database", "before_relaxation": {"space_group": "I4_1/acd", "origin_choice": 2, "cell": {"a": 12.633, "c": 25.427}, "sites": [["Cd", "32g", 0.1078, 0.1383, 0.3225], ["Cd", "32g", 0.1188, 0.1061, 0.0625], ["Cd", "32g", 0.1196, 0.1105, 0.6975], ["As", "16d", 0, 0.25, 0.2507], ["As", "16e", 0.2392, 0, 0.25], ["As", "32g", 0.0079, 0.004, 0.6268]]}}, "notes_on_the_results": {"notes": ["The cell is over our size limit for HSE06 in VASP, which counts its volume, electrons and k-points."]}, "run_times": {"this_calculation": ["The learned potential PET-MAD, first guess at the structure, which DFT may not use (80 atoms): 16 s on 4 vCPUs (AMD EPYC).", "VASP, r²SCAN single point, 3 runs (80 atoms, light settings): from 47 min (16 k-points) to 1.9 h (16 k-points, spin-polarised) on 16 vCPUs, summing to 4.1 h.", "VASP, r²SCAN single point (80 atoms, 32 k-points): 82 min on 32 vCPUs (Intel Xeon).", "The learned potential PET-OMat, finite-difference Hessian to precondition DFT's relaxation (80 atoms): 14 s on 4 vCPUs (AMD EPYC).", "VASP, r²SCAN relaxation (80 atoms, 16 k-points, 4 steps): 2.8 h on 32 vCPUs (Intel Xeon).", "Together these used 198 vCPU-hours."]}}